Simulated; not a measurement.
{"formula": "Cu2V2O7", "space_group": "Fdd2", "property": "core-level binding energy in X-ray photoemission", "of": {"line": "V 2p3/2"}, "method": {"name": "HSE06 without the valence electrons' spin–orbit coupling, with a core electron taken out of one atom in a supercell of 66 atoms, and the valence electrons relaxed (ΔSCF)", "program": "dft", "known_error": "In our tests without moments, this calculation in HSE06 put 15 measured lines of elements past Ti too low by 0.4 to 2.8 eV, so only differences between one element's crystals should be set against measurements."}, "notes": ["The spins were started in the crystal's antiferromagnetic order.", "Counted from the valence band's top, an energy tells as much of that top as of the atom's charge, and a spectrum that is counted from the Fermi level would lie higher.", "The energies are the calculation's own, with no measured line to set their scale. In the supercell, the DFT code's search for a lower state of the electrons was off. Satellites, vibrations and surfaces are left out.", "The remaining notes are on the crystal's structure and ground state.", "A real form can lie above another if it is made at high pressure or temperature. DFT can also misrank two forms, as r²SCAN puts rutile above anatase, and hcp Co above bcc.", "r²SCAN can choose the wrong magnetic order, or give one to a crystal that really has none."], "caution": "Some of these results are doubtful; see the notes after them.", "values": {"binding_energy_from_the_valence_band_top_eV": 514.09, "counted_from": "the valence band's top"}, "structure": {"cell": {"a": 8.594, "b": 20.524, "c": 6.371}, "sites": [["Cu", "16b", 0.1184, 0.0851, 0], ["V", "16b", 0.0958, 0.3002, 0.7309], ["O", "8a", 0, 0, 0.3985], ["O", "16b", 0.0562, 0.248, 0.2713], ["O", "16b", 0.0586, 0.3563, 0.5279], ["O", "16b", 0.0987, 0.0883, 0.7036]], "relaxed_in": "r²SCAN", "starting_structure": "a measured one from the Crystallography Open Database"}, "ground_state": {"method": "r²SCAN", "program": "dft", "energy_above_hull_meV_per_atom": 8, "magnetic_order": "antiferromagnetic"}, "notes_on_the_results": {"notes": ["The same calculation in plain r²SCAN gives 517.23 eV. Part of that difference is the core's own, and alike in all of the element's crystals.", "The hole leaves the supercell charged. The DFT code adds 0.42 eV for its periodic images, with the electrons' permittivity of 4.9 to 5.6 that it gives in PBEsol+U.", "The DFT code warns that with the hole the electrons may not have ended in the intended state or in the lowest, so that energy is less sure.", "The remaining notes are on the crystal's structure and ground state.", "The crystal lies 8 meV per atom above another structure of this formula, a measured one (COD 9009357) in space group C2/c.", "Without a U, the gap in r²SCAN of a compound with moments on an open d shell can be several times too narrow."]}, "run_times": {"this_property": ["HSE06 single point (22 atoms, 36 k-points, spin-polarised): 77 s on 16 vCPUs (AMD EPYC).", "PBEsol+U DFPT permittivity and Born charges with their ground state (22 atoms, 72 k-points, 72-point k-mesh for the field's response in a reduced basis, spin-polarised): 4.0 min on 16 vCPUs (AMD EPYC).", "pydefect, image-charge correction: 1 s on 4 vCPUs (AMD EPYC).", "HSE06 ΔSCF core-level binding energy from a ground state and a core-hole run (66 atoms, 12 k-points, spin-polarised): 92 min on 32 vCPUs (AMD EPYC).", "r²SCAN single point (22 atoms, 36 k-points, spin-polarised): 36 s on 4 vCPUs (AMD EPYC).", "r²SCAN ΔSCF core-level binding energy from a ground state and a core-hole run (66 atoms, 12 k-points, spin-polarised): 2.5 min on 16 vCPUs (AMD EPYC).", "Together these used 51 vCPU-hours."]}}